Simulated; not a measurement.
{"title": "Cu dissolved in W", "series": ["Cu in elemental metals, on the host's site", "Guests in W, on the host's site"], "method": "Plane-wave PAW DFT in our DFT code, in a neutral periodic cell of the ideal crystal, of fixed size, at 0 K, with no zero-point energy or spin–orbit coupling. The learned potential PET-OMat-S 1.0 proposed starting structures, and gives none of the values. r²SCAN relaxed them with quicker settings: a 2×2×2 k-mesh, a smearing of 0.2 eV, coarser grids, larger cores for a host's late metals, and plane waves that fade out around 390 eV. r²SCAN's energies are single points at those structures, on a 5×5×5 mesh (interpolated from a coarser one) with that cutoff at 450 eV and a search for lower electronic and magnetic states, and are extrapolated from a smearing of 0.1 eV to none. PBEsol, RPBE and optB86b-vdW gave single points on the coarse mesh, with spin only where r²SCAN has moments and with those structures stretched to each one's own lattice, and take r²SCAN's correction for the mesh.", "definitions": "A solution energy is that of putting one guest atom in the crystal, and is positive where that costs energy. The guest comes from face-centred cubic Cu. A removed host atom joins the host. A relaxation volume is by how much the defect would swell a free crystal, from the cell's pressure. The strain energy is roughly what that swelling would take off the solution energy, and hasn't been taken off. A route's highest saddle includes the making of any vacancy, and so is its activation energy in equilibrium, along its easiest direction. Routes and sites that aren't listed aren't compared, and may be lower.", "known_errors": "These solution energies haven't been checked against measurements. In metals, solutes' activation energies by vacancies were on average 6% off the measured ones, and their differences 74%. That misses our mark for the differences. In tests, a final mesh 1.6 times as dense moved 9 solution energies by 0.03 eV on average (0.9% of their size, and 0.06 eV at most). Cells of twice the size moved 15 solution energies by 0.05 eV on average (1.4% of their size, and 0.19 eV at most). VASP in our DFT code's place moved 9 solution energies by 0.01 eV on average (0.3% of their size, and 0.03 eV at most).", "host": {"name": "W", "structure": "body-centred cubic", "space_group": "Im-3m (229)", "r²SCAN lattice constants, Å": [3.169, 3.169, 3.169], "r²SCAN bulk modulus, GPa": 319, "supercell": "108 sites, at least 13.44 Å from their images"}, "sites": {"on the W site": {"solution energy, eV": {"r²SCAN": 1.52, "PBEsol": 1.43, "RPBE": 1.4, "optB86b-vdW": 1.4}, "agreement": "r²SCAN, PBEsol, RPBE and optB86b-vdW put it from 1.40 to 1.52 eV, a spread of 8% of r²SCAN's value.", "in r²SCAN": {"guest's nearest atoms' distances, Å": {"W": [2.75, 2.75, 2.75, 2.75, 2.75, 2.75, 2.75, 2.76, 3.12, 3.13, 3.13, 3.13, 3.13, 3.14]}, "guest's Bader charge, e": -0.23, "guest's Bader volume, Å³": 12.3, "guest's moment, μB": 0.0, "relaxation volume, Å³": -2.7, "those distances in the perfect crystal, Å": {"W": [2.74, 2.74, 2.74, 2.74, 2.74, 2.74, 2.74, 2.74, 3.17, 3.17, 3.17, 3.17, 3.17, 3.17]}, "guest's distance from the site, Å": 0.01, "largest move of a host atom, Å": 0.04, "strain energy of the fixed cell, eV": 0.0, "atoms around the guest (x y z from it, Å)": "W -1.59 -1.58 1.59; W 1.59 -1.58 1.59; W -1.59 -1.58 -1.59; W 1.59 -1.58 -1.59; W -1.59 1.59 1.59; W 1.59 1.59 1.59; W -1.59 1.59 -1.59; W 1.59 1.59 -1.59; W 0.00 -3.12 0.00; W -3.13 0.01 0.00; W 0.00 0.01 3.13; W 3.13 0.00 0.00; W 0.00 0.01 -3.13; W 0.00 3.14 0.00"}}}, "compared": {"each route's highest saddle over the guest on its lowest site, eV": {"by vacancies": {"r²SCAN": 5.3, "PBEsol": 4.99, "RPBE": 4.75, "optB86b-vdW": 4.85}}}, "run_times": ["r²SCAN relaxation of the perfect supercell, in our DFT code (108 atoms): 88 s on 16 vCPUs (AMD EPYC).", "r²SCAN single points at the full cutoff, on the fine mesh with a search for lower electronic states, and on the coarse mesh, in our DFT code (108 atoms): 497 s on 32 vCPUs (AMD EPYC).", "single points in PBEsol, RPBE, optB86b-vdW, in our DFT code, 2 runs (108 atoms): 181 to 234 s each on 8 vCPUs (AMD EPYC).", "relaxations of a reference crystal or molecule in each functional, in our DFT code, 4 runs (1 atoms): 5 to 11 s each on 8 vCPUs (AMD EPYC).", "a search for single sites' forms with the learned potential PET-OMat-S 1.0, which only proposes structures (108 atoms): 55 s on 4 vCPUs (AMD EPYC).", "r²SCAN relaxations of one site, in our DFT code (108 atoms): 96 s on 8 vCPUs (AMD EPYC).", "r²SCAN single points at the full cutoff, on the fine mesh with a search for lower electronic states, and on the coarse mesh, in our DFT code (108 atoms): 891 s on 16 vCPUs (AMD EPYC)."]}